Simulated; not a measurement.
{"formula": "RbPt2S3", "space_group": "R-3m", "property": "point defect", "of": {"defect": "P on S's site"}, "method": {"name": "HSE06 supercell at one k-point, with the atoms held where r²SCAN left them after a search in PBEsol, and corrected for its size", "program": "VASP 6.6.1, with our DFT code for the band gap and the permittivities, and pydefect 0.10.1 for the correction"}, "notes": ["Charges from +1 to −1 were calculated, in a supercell of 48 atoms whose images lie 10.6 Å apart. There, at one mean-value k-point, away from Γ, VASP relaxed eight defect structures with PBEsol, and then, with r²SCAN, the best at each charge that the defect held. A relaxation stops, often at its first step in the second functional, once it is predicted to gain under 4 meV more in the first or 8 meV in the second, and that gain is counted. One that runs out of steps may have up to 50 meV left. The size correction (after Kumagai and Oba) uses a static permittivity of 5.3 to 12.5 by axis.", "Only the nearest neighbours are listed, so longer bonds may be left out.", "The remaining notes are on the crystal's structure and ground state.", "The gap in r²SCAN is typically 20 to 30% too narrow, by our tests.", "With spin–orbit coupling a gap in r²SCAN is usually too narrow, so it needn't be nearer the real one than the gap without."], "values": {"host_band_gap_eV": 2.17, "stable_charges": [1, 0, -1], "transition_levels": [{"charges": "+1/0", "above_valence_band_eV": 0.6, "below_conduction_band_eV": 1.57}, {"charges": "0/-1", "above_valence_band_eV": 1.24, "below_conduction_band_eV": 0.93}]}, "structure": {"cell": {"a": 7.096, "c": 20.192}, "sites": [["Rb", "6c", 0, 0, 0.194], ["Pt", "3a", 0, 0, 0], ["Pt", "9e", 0.5, 0, 0], ["S", "18h", 0.1628, 0.8372, 0.6086]], "relaxed_in": "r²SCAN", "starting_structure": "a calculated one from the Materials Cloud three-dimensional crystals database, as copied in the data set Massive Atomic Diversity"}, "ground_state": {"method": "r²SCAN", "program": "our DFT code", "energy_above_hull_meV_per_atom": 0, "magnetic_order": "none"}, "notes_on_the_results": {"notes": ["VASP then ran HSE06 on three of the defect's structures and on the perfect cell, with the atoms held. Those are the states that were stable in r²SCAN or might become so, and the hybrid hasn't tested any other charge. The valence-band top is the perfect cell's highest level, moved by r²SCAN's step from its k-point to the true top, and the gap of 2.2 eV is HSE06's by our DFT code. These values leave out spin–orbit coupling, which narrows the ground state's gap by 0.10 eV.", "As the Fermi level rises through the gap, the defect's charge goes from +1 to 0, then −1. (+1/0) lies 0.60 eV above the valence-band top and 1.57 eV below the conduction-band bottom. (0/−1) lies 1.24 eV above the valence-band top and 0.93 eV below the conduction-band bottom.", "Counting from the valence-band top, the study from r²SCAN's energies, in the same gap, has (+1/0) at 0.74 eV; (0/−1) at 1.32 eV.", "At a charge of −1, it has 3 Pt at 2.33 to 2.41 Å, where S had 3 Pt at 2.34 to 2.40 Å. At a charge of 0, with one unpaired electron and 62% of the atoms' spin on one P and two Pt, it has 3 Pt at 2.27 to 2.35 Å, where S had 3 Pt at 2.34 to 2.40 Å. At a charge of +1, it has 3 Pt at 2.21 to 2.29 Å, where S had 3 Pt at 2.34 to 2.40 Å, and lies 0.4 Å off the site."], "on_the_method": {"known_error": "Only two deep acceptors' levels were checked, which were 0.06 and 0.13 eV deeper than measured."}}, "run_times": {"this_property": ["Our DFT code, r²SCAN single point (12 atoms, 50 k-points): 7 s on 4 vCPUs (AMD EPYC).", "Our DFT code, HSE06 single point with band energies (12 atoms, 4×4×4 k-mesh, bands at 1 k-point): 53 s on 16 vCPUs (AMD EPYC).", "Our DFT code, r²SCAN single point with band energies (12 atoms, 4×4×4 k-mesh, bands at 4 k-points): 9 s on 4 vCPUs (AMD EPYC).", "Our DFT code, r²SCAN DFPT Γ-point phonons, permittivity and Born charges with their ground state (12 atoms, 108 k-points, further k-points of its own for the field's response): 54 s on 16 vCPUs (AMD EPYC).", "pydefect, finite-size charge corrections, 9 runs: 2 to 3 s each on 4 vCPUs (AMD EPYC), summing to 22 s.", "Its runs, timed or not, include those on the perfect crystal, and the semilocal search for the defect's structures."]}}